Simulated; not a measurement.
{"formula": "ScAu2Al", "space_group": "Fm-3m", "property": "Mössbauer parameters", "of": {"nucleus": "197Au"}, "method": {"name": "r²SCAN", "program": "dft", "known_error": "In our tests on ten salts, and no alloy, its splittings missed the measured ones by 0.4 mm/s on average, and by as much where they were small."}, "notes": ["The parameters are for atoms at rest. They are calculated with harder PAW data than usual. Velocities are for the γ ray of 77.3 keV.", "The line was fitted to shifts from −1.47 to +2.45 mm/s, so one outside that range may be further off.", "The values leave out spin–orbit coupling."], "values": {"sites": {"Au": {"isomer_shift_mm_per_s": null, "quadrupole_splitting_mm_per_s": 0}}}, "structure": {"cell": {"a": 6.549}, "sites": [["Sc", "4a", 0, 0, 0], ["Au", "8c", 0.25, 0.25, 0.25], ["Al", "4b", 0.5, 0.5, 0.5]], "relaxed_in": "r²SCAN", "starting_structure": "a calculated one from the Materials Project"}, "ground_state": {"method": "r²SCAN", "program": "dft", "energy_above_hull_meV_per_atom": 30, "magnetic_order": "none"}, "notes_on_the_results": {"notes": ["At Au the isomer shift comes out as +4.50 mm/s.", "By Löwdin's projections, Au's d orbitals hold 9.61 electrons. These counts move charge from anions to cations, so they compare only between sites with like neighbours, and to about 0.03 electron.", "The isomer shift is against a source in Pt, from the density at the nucleus by a straight line that is fitted to the measured shifts of 12 sites. It misses those by nearly a fifth of their range, so the shift isn't given as a value."]}, "run_times": {"this_property": ["r²SCAN single point with electric field gradients, 2 runs (4 atoms, 800 eV cutoff): 18 s (18×18×18 k-mesh) and 33 s (24×24×24 k-mesh) on 4 vCPUs (AMD EPYC).", "r²SCAN single point (4 atoms, 14×14×14 k-mesh): 12 s on 4 vCPUs (AMD EPYC).", "Together these used 4.2 vCPU-minutes."]}}